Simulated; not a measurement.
{"series": "CHCHCHCCH*, on the clean faces of conductors", "what_changes": "the face", "about": "These values are gathered from the members' own records, and the series may have further members that aren't given here. A pair of members is compared in the methods that have both. The methods disagree on it if two put it in opposite orders, each by more than any stated margin, and it's otherwise too close to tell if one is within that margin. Signs are counted likewise. A percentage is null where the mean size is within the margin. Agreement between methods doesn't show that they're right.", "quantities": [{"quantity": "the energy of 5 CH4(g) → CHCHCHCCH* + 8 H2(g), in eV", "methods_and_checks": ["Plane-wave PAW DFT. rev-vdW-DF2 made the structures and vibrations, from starts that learned potentials proposed, and r²SCAN+rVV10, optB88-vdW and RPBE are single points on those structures. optB88-vdW is close kin to rev-vdW-DF2, so their agreement shows little, and RPBE has no dispersion, so it binds large fragments too weakly. A star marks what is adsorbed. Each fragment is alone in its cell on a clean face, where a film that grows is crowded and rough. Energies are electronic, with no zero-point energy unless they say so. Against 9 binding energies of H, O and small molecules on Ru, Rh and Ir, derived from measurements, the mean absolute error was 0.33 eV (29% of the mean size) in rev-vdW-DF2, 0.49 (43%) in r²SCAN+rVV10, 0.33 (29%) in optB88-vdW and 0.29 (25%) in RPBE. In rev-vdW-DF2, all of them were too strong. RPBE's error is mostly that of NH₃ and two alkanes, which it binds too weakly or not at all. In rev-vdW-DF2, 7 differences between them of over 0.2 eV (0.61 on average) were 25% off, and 100% had the right sign. So rev-vdW-DF2 missed our pass mark (0.2 eV and 25%, with differences under 50% off and 85% right in sign). Trends between faces are barely tested. No measured case had a halogen, a precursor or a large ligand, or was on Mo or a compound."], "members": [{"member": "CoSi₂(110)", "rev-vdW-DF2": 5.1, "r²SCAN+rVV10": 5.5, "optB88-vdW": 5.1, "RPBE": 6.77}, {"member": "CoSi₂(111)", "rev-vdW-DF2": 5.45, "r²SCAN+rVV10": 5.93, "optB88-vdW": 5.46, "RPBE": 7.0}, {"member": "Cu(111)", "rev-vdW-DF2": 7.35, "r²SCAN+rVV10": 7.67, "optB88-vdW": 7.38, "RPBE": 8.98}, {"member": "HfN(100)", "rev-vdW-DF2": 5.93, "r²SCAN+rVV10": 6.27, "optB88-vdW": 5.58, "RPBE": 7.14}, {"member": "IrSi(011)", "rev-vdW-DF2": 5.71, "r²SCAN+rVV10": 6.2, "optB88-vdW": 5.79, "RPBE": 7.34}, {"member": "MnP-type RhSi(011)", "rev-vdW-DF2": 6.21, "r²SCAN+rVV10": 6.85, "optB88-vdW": 6.19, "RPBE": 7.88}, {"member": "NbSi₂(10-12)", "rev-vdW-DF2": 4.78, "r²SCAN+rVV10": 5.53, "optB88-vdW": 4.74, "RPBE": 6.54}, {"member": "NiAl(100)", "rev-vdW-DF2": 4.28, "r²SCAN+rVV10": 4.99, "optB88-vdW": 4.09, "RPBE": 5.66}, {"member": "NiSi(010)", "rev-vdW-DF2": 5.14, "r²SCAN+rVV10": 5.57, "optB88-vdW": 5.11, "RPBE": 6.68}, {"member": "NiSi₂(111)", "rev-vdW-DF2": 6.29, "r²SCAN+rVV10": 6.95, "optB88-vdW": 6.24, "RPBE": 7.83}, {"member": "Ru(10-11)", "rev-vdW-DF2": 3.49, "r²SCAN+rVV10": 3.93, "optB88-vdW": 3.74, "RPBE": 5.49}, {"member": "RuAl(100)", "rev-vdW-DF2": 6.09, "r²SCAN+rVV10": 6.96, "optB88-vdW": 5.96, "RPBE": 7.53}, {"member": "TaSi₂(10-12)", "rev-vdW-DF2": 5.24, "r²SCAN+rVV10": 5.92, "optB88-vdW": 5.2, "RPBE": 6.83}, {"member": "hexagonal MoSi₂(10-11)", "rev-vdW-DF2": 5.01, "r²SCAN+rVV10": 5.62, "optB88-vdW": 5.1, "RPBE": 6.85}, {"member": "θ-CuAl₂(001)", "rev-vdW-DF2": 5.42, "r²SCAN+rVV10": 5.99, "optB88-vdW": 5.22, "RPBE": 6.7}], "agreement": {"margin": 0.05, "all methods but RPBE": {"on_each_member's_sign": {"agree": 15, "disagree": 0}, "on_each_pair's_order": {"agree": 93, "disagree": 4, "too_close_to_tell": 8}}, "all methods": {"on_each_member's_sign": {"agree": 15, "disagree": 0}, "on_each_pair's_order": {"agree": 89, "disagree": 9, "too_close_to_tell": 7}}, "r²SCAN+rVV10 against rev-vdW-DF2": {"on_each_member's_sign": {"agree": 15, "disagree": 0}, "on_each_pair's_order": {"agree": 96, "disagree": 2, "too_close_to_tell": 7}, "mean_difference": 0.559, "mean_absolute_difference_as_percent_of_the_mean_size": 10.3, "mean_absolute_difference_in_changes_between_members_as_percent_of_their_mean_size": 18.3}, "optB88-vdW against rev-vdW-DF2": {"on_each_member's_sign": {"agree": 15, "disagree": 0}, "on_each_pair's_order": {"agree": 98, "disagree": 1, "too_close_to_tell": 6}, "mean_difference": -0.0393, "mean_absolute_difference_as_percent_of_the_mean_size": 1.9, "mean_absolute_difference_in_changes_between_members_as_percent_of_their_mean_size": 15.1}, "RPBE against rev-vdW-DF2": {"on_each_member's_sign": {"agree": 15, "disagree": 0}, "on_each_pair's_order": {"agree": 94, "disagree": 6, "too_close_to_tell": 5}, "mean_difference": 1.58, "mean_absolute_difference_as_percent_of_the_mean_size": 29.1, "mean_absolute_difference_in_changes_between_members_as_percent_of_their_mean_size": 22.7}}}]}